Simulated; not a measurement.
{"formula": "Al2GeO5", "space_group": "Pnnm", "property": "band gap under pressure", "method": {"name": "r²SCAN, from cells of slightly less and more volume with the shape and atoms relaxed, at 0 K", "program": "dft", "known_error": "In our tests of r²SCAN on nine mostly stiff crystals without moments, the gap's dE/d ln V was on average 1.0 eV from the measured one and its dE/dP 7 meV per GPa, though a soft crystal's error per GPa can be many times that."}, "notes": ["The remaining notes are on the crystal's structure and ground state.", "The gap in r²SCAN is typically 20 to 30% too narrow, by our tests."], "caution": "Some of these results are doubtful; see the notes after them.", "structure": {"cell": {"a": 7.933, "b": 8.049, "c": 5.664}, "sites": [["Al", "4e", 0, 0, 0.2431], ["Al", "4g", 0.1287, 0.3621, 0], ["Ge", "4g", 0.2461, 0.7531, 0], ["O", "4g", 0.0717, 0.1387, 0], ["O", "4g", 0.0973, 0.5969, 0], ["O", "4g", 0.4328, 0.6359, 0], ["O", "8h", 0.2281, 0.8775, 0.2511]], "relaxed_in": "r²SCAN", "starting_structure": "a calculated one from the Alexandria database"}, "values": {"gap_slope_with_pressure_meV_per_GPa": 23.8, "gap_slope_with_log_volume_eV": -3.54, "least_direct_gap_slope_with_log_volume_eV": -3.54, "hydrostatic_bulk_modulus_GPa": 149}, "ground_state": {"method": "r²SCAN", "program": "dft", "energy_above_hull_meV_per_atom": 22, "band_gap_eV": 4.52, "magnetic_order": "none"}, "notes_on_the_results": {"notes": ["With 2% less and more volume (steps of 0.02 in ln V), and the shape and atoms relaxed, the pressure changes by +3.12 and −2.83 GPa, which is a bulk modulus of 149 GPa. Each 1% of volume changes a by 0.43%, b by 0.35% and c by 0.22%.", "The r²SCAN gap changes by +72 meV when squeezed and by −70 meV when stretched, so dE/d ln V is −3.54 eV and dE/dP is 23.8 meV per GPa.", "The gap stays direct, so the least direct gap has nearly the same slope.", "Its elastic constants didn't settle whether the structure is mechanically stable, and these results are for it with its symmetry kept.", "The remaining notes are on the crystal's structure and ground state.", "The crystal lies 22 meV per atom above another structure of this formula, one built by analogy with a form of Al₂SiO₅, in space group P-1."]}, "run_times": {"this_property": ["r²SCAN relaxation in a fixed cell, 6 runs (32 atoms, 120 k-points): from 13 s (2 steps) to 33 s (5 steps) on 16 vCPUs (AMD EPYC), summing to 2.2 min.", "r²SCAN single point with band energies, 3 runs (32 atoms, 24 k-points): from 10 s (bands at 46 k-points) to 12 s (bands at 52 k-points) on 16 vCPUs (AMD EPYC), summing to 32 s.", "Together these used 45 vCPU-minutes."]}}